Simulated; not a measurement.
{"formula": "RuB2", "space_group": "Pmmn", "property": "electron–phonon coupling and superconductivity", "method": {"name": "Harmonic phonons and their coupling to the electrons by linear response in r²SCAN, without spin–orbit coupling, and then the isotropic Eliashberg equations, with an assumed μ* of 0.13, the conventional value (arXiv:cond-mat/9604124), which we take at the phonons' root mean square energy", "program": "dft", "known_error": "In our tests on 39 superconductors it gave 0.3 to 5.5 times the measured transition temperature, and typically 1.3 times, on 20 its λ was typically 1.5 times the value inferred from experiment, and a few metals that hardly superconduct, or don't, got transitions of up to 12 K."}, "notes": ["The mesh of phonons stands for a supercell 11 Å wide. The electrons' smearing of 0.4 eV, with which the phonons were calculated, can hide a weak charge-density wave. For the sums over the Fermi surface, the phonons and their coupling were interpolated onto a much denser mesh.", "Our own script gets the gap at 0 K, which is Δ and not 2Δ, from the isotropic transition by Mitrović's fit, the coherence length from that gap, and the penetration depth from λ and the plasma energy, as means over directions for a crystal without defects."], "caution": "The crystal's structure or ground state is in some doubt; see the notes after the results.", "structure": {"origin_choice": 2, "cell": {"a": 2.868, "b": 4.642, "c": 4.039}, "sites": [["Ru", "2a", 0.25, 0.25, 0.1534], ["B", "4e", 0.25, 0.0541, 0.6375]], "relaxed_in": "r²SCAN", "starting_structure": "a measured one from the Crystallography Open Database"}, "values": {"electron_phonon_coupling_lambda": 0.39, "lambda_by_the_element_that_moves": {"Ru": 0.28, "B": 0.11}, "three_lowest_branches_share_of_lambda_percent": 48, "most_strongly_coupled_share_of_the_zone_that_gives_half_of_lambda_percent": 25, "superconducting_temperature_K": 0.48, "superconducting_temperature_at_other_mu_star_K": {"0.10": 1.2, "0.16": 0.16}, "superconducting_temperature_anisotropic_K": 1.3, "superconducting_temperature_by_mcmillans_formula_K": 0.57, "superconducting_temperature_by_allen_and_dynes_formula_K": 0.58, "superconducting_gap_meV": 0.074, "gap_spread_percent": 150, "london_penetration_depth_nm": 64, "coherence_length_nm": 1000, "sommerfeld_coefficient_with_phonon_enhancement_mJ_per_K2_per_mol_of_formula_units": 1.8, "states_of_both_spins_at_fermi_level_per_eV_per_atom": 0.18, "plasma_energy_eV": 3.6, "root_mean_square_fermi_speed_1e6_m_per_s": 0.5, "coupling_weighted_logarithmic_mean_phonon_energy_meV": 30, "coupling_weighted_root_mean_square_phonon_energy_meV": 44, "lambda_times_mean_square_phonon_energy_meV2": 770, "phonon_energy_below_which_half_of_lambda_lies_meV": 25, "highest_phonon_energy_meV": 100}, "measured": ["The measured resistivity is about 22.5 μΩ cm, at 315 K, by electrical transport, on a polycrystal (Singh et al., arXiv:1709.06954, 2017).", "The measured electron–phonon coupling is 0.37, from the critical temperature, with a μ* of 0.1, by McMillan's formula, on a polycrystal (Singh et al., arXiv:1709.06954, 2017).", "The measured superconducting critical temperature is 1.5 K, by magnetic susceptibility, on a polycrystal (Singh et al., arXiv:1709.06954, 2017).", "The measured Sommerfeld coefficient is 1.65 mJ/K² per mole of formula units, from 0.085 to 3 K, from the heat capacity, on a polycrystal (Singh et al., arXiv:1709.06954, 2017).", "A measured resistivity includes scattering by defects, and in a magnet by spins.", "The coupling isn't measured directly. It is fitted to a tunnelling spectrum, or worked out from the critical temperature with an assumed Coulomb repulsion.", "A measured coefficient includes the enhancement of the electrons' mass by phonons and by spin fluctuations.", "Measured: Sommerfeld coefficient 0.55 mJ/(K² mol of atoms) (from 0.085 to 3 K, from the heat capacity, on a polycrystal).", "Measured: electron–phonon coupling constant 0.45 (polycrystal, by McMillan's formula, McMillan formula).", "Measured: electron–phonon coupling constant 0.37 (polycrystal, by McMillan's formula, McMillan formula)."], "ground_state": {"method": "r²SCAN", "program": "dft", "energy_above_hull_meV_per_atom": 0, "magnetic_order": "none"}, "notes_on_the_results": {"notes": ["The anisotropic transition temperature is from equations that let the gap vary over the Fermi surface, and follow the density of states away from the Fermi level. At a quarter of that temperature, the middle 90% of the states at the Fermi level have gaps of 0.04 to 0.27 meV, a spread of 149% of their mean.", "With an eighth of the points on the mesh for the Fermi surface, λ comes out within 1%, and the transition within 0.1 K. The full mesh's density of states is within 3% of the converged one. The phonons' own mesh wasn't refined. At q = (0, 0, 0.5), q = (0, 0.5, 0), q = (0, 0.5, 0.5), q = (0.5, 0, 0.5), q = (0.5, 0.5, 0) and q = (0.5, 0.5, 0.5) in the reciprocal axes of the cell that is given, where a distortion would double the primitive cell, the phonons are merely interpolated, so an instability there could be missed.", "The remaining notes are on the crystal's structure and ground state.", "Learned potentials relaxed some other structures of this formula and put them higher, and DFT didn't calculate them, so one may still be lower."]}, "run_times": {"this_property": ["r²SCAN single point, 2 runs (6 atoms): 5 s (168 k-points) and 13 s (1,584 k-points) on 4 vCPUs (AMD EPYC).", "r²SCAN relaxation (6 atoms, 672 k-points, 4 steps): 12 s on 4 vCPUs (AMD EPYC).", "r²SCAN DFPT electron–phonon coupling with its ground state, Boltzmann resistivity and Eliashberg equations (6 atoms, 972 k-points, 36-point q-mesh, 18,432-point fine k- and q-mesh): 65 min on 60 vCPUs (Intel Xeon).", "Together these used 65 vCPU-hours."]}}